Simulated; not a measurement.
{"formula": "MnSbSe2I", "space_group": "C2/m", "property": "band gap", "method": {"name": "HSE06, without phonons or spin–orbit coupling, but for the values that name the coupling", "program": "dft", "known_error": "We have no test on such magnets, and in our tests on 44 magnetic insulators of 3d metals HSE06 missed the measured gap by 0.7 eV on average."}, "notes": ["Whether the gap is direct is judged in the zone of the magnetic cell, which is twice as large as the crystal's primitive cell and folds its bands.", "That is with the moments along c, and is only an estimate, since a magnet's band edges may be other states in the two methods.", "The remaining notes are on the crystal's structure and ground state.", "r²SCAN+rVV10 can choose the wrong magnetic order, or give one to a crystal that really has none."], "caution": "The crystal's structure or ground state is in some doubt; see the notes after the results.", "structure": {"cell": {"a": 13.299, "b": 4.03, "c": 10.064, "beta": 91.69}, "sites": [["Mn", "2a", 0, 0, 0], ["Mn", "2c", 0, 0, 0.5], ["Sb", "4i", 0.2938, 0, 0.1849], ["Se", "4i", 0.072, 0, 0.7581], ["Se", "4i", 0.3626, 0, 0.9445], ["I", "4i", 0.3642, 0, 0.5745]], "relaxed_in": "r²SCAN+rVV10", "starting_structure": "a measured one from the Crystallography Open Database"}, "values": {"band_gap_eV": 1.81, "gap_type": "indirect", "least_direct_gap_eV": 1.9, "band_gap_with_spin_orbit_eV": 1.71}, "ground_state": {"method": "r²SCAN+rVV10", "program": "dft", "energy_above_hull_meV_per_atom": 0, "band_gap_eV": 1.23, "band_gap_with_spin_orbit_eV": 1.13, "magnetic_order": "antiferromagnetic"}, "notes_on_the_results": {"notes": ["The gap with spin–orbit coupling is HSE06's, less the 0.10 eV that the coupling takes from the gap in r²SCAN+rVV10 on this structure.", "The remaining notes are on the crystal's structure and ground state.", "The ground state's band edges weren't searched for again with spin–orbit coupling, so its gap with that may be too wide."]}, "run_times": {"this_property": ["HSE06 single point with band energies (20 atoms, 12 k-points, bands at 8 k-points, spin-polarised): 2.2 min on 16 vCPUs (AMD EPYC)."]}}